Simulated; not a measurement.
{"formula": "Li2O2", "space_group": "P6_3/mmc", "property": "phonon spectrum", "method": {"name": "harmonic phonons by finite displacements in r²SCAN", "program": "The DFT code for the forces and phonopy 4.13 for the interpolation, with our own scripts for the force constants and sums", "known_error": "In our tests of r²SCAN on insulators without moments, the highest optical frequency at Γ, without any longitudinal shift, was typically 1.3% from the measured one (91 crystals) and the entropy at 298 K 1.2% (62), with nine in ten within about 6 and 4%, but one soft polar mode was 30% too low."}, "notes": ["The force constants are from frozen waves at 8 distinct wavevectors, on a superlattice that is at least 10 Å across.", "The LO–TO splitting is from Born charges and ε∞ found by perturbation theory with r²SCAN.", "The sums over the modes are given whether or not the crystal survives to each temperature, and leave out anharmonicity and thermal expansion.", "An instability between the calculated wavevectors could be missed, as could a weak one to a uniform strain.", "The Debye temperature is that of a Debye spectrum with the same mean frequency, and can lie far from the usual one, which rests on the sound waves.", "The dispersion's lines are in the reciprocal axes of the conventional cell, and run from Γ up to the wave that doubles the primitive cell. A point with * is interpolated, which is least sure for the lowest branches, and can make a real mode imaginary. At ζ = 0 the longitudinal modes have their shift for that direction.", "The remaining notes are on the crystal's structure and ground state.", "The gap in r²SCAN is typically 20 to 30% too narrow, by our tests."], "values": {"has_imaginary_modes": false, "highest_frequency_cm-1": 835, "optical_frequencies_at_gamma_cm-1": [136, 136, 195, 195, 270, 275, 275, 284, 320, 320, 350, 350, 498, 521, 525, 525, 525, 525, 532, 807, 835], "frequencies_at_zone_boundary_cm-1": {"A": [86, 86, 86, 86, 184, 184, 235, 235, 235, 235, 340, 340, 340, 340, 495, 495, 525, 525, 525, 525, 537, 537, 821, 821], "M": [200, 212, 215, 236, 248, 264, 289, 302, 322, 347, 366, 374, 387, 402, 427, 429, 444, 503, 523, 532, 572, 646, 815, 824], "L": [214, 214, 217, 217, 277, 277, 286, 286, 330, 330, 350, 350, 400, 400, 424, 424, 481, 481, 528, 528, 613, 613, 819, 819]}, "dispersion_cm-1": {"(ζ, 0, 0)": {"ζ = 0": [0, 0, 0, 136, 136, 195, 195, 270, 275, 275, 284, 320, 350, 350, 401, 498, 521, 525, 525, 525, 532, 705, 807, 835], "ζ = 1/8*": [65, 80, 132, 151, 188, 207, 217, 269, 274, 283, 313, 318, 352, 356, 401, 446, 498, 519, 525, 528, 585, 695, 807, 834], "ζ = 1/4*": [125, 147, 182, 233, 238, 245, 275, 284, 284, 302, 314, 357, 358, 365, 377, 421, 481, 501, 525, 531, 612, 672, 810, 831], "ζ = 3/8*": [174, 194, 207, 237, 256, 264, 291, 307, 316, 316, 350, 364, 369, 400, 410, 431, 439, 503, 524, 532, 594, 654, 813, 826], "ζ = 1/2": [200, 212, 215, 236, 248, 264, 289, 302, 322, 347, 366, 374, 387, 402, 427, 429, 444, 503, 523, 532, 572, 646, 815, 824]}, "(ζ, ζ, 0)": {"ζ = 0": [0, 0, 0, 136, 136, 195, 195, 270, 275, 275, 284, 320, 350, 350, 401, 498, 521, 525, 525, 525, 532, 705, 807, 835], "ζ = 1/6": [142, 171, 214, 239, 251, 275, 278, 285, 285, 314, 316, 351, 366, 382, 389, 400, 473, 496, 528, 532, 618, 658, 811, 829], "ζ = 1/4*": [190, 212, 240, 270, 281, 281, 315, 319, 340, 343, 350, 350, 384, 385, 405, 416, 447, 485, 536, 538, 598, 610, 815, 824], "ζ = 1/3": [219, 219, 220, 285, 285, 327, 336, 340, 340, 359, 359, 371, 371, 393, 399, 412, 465, 465, 539, 562, 572, 572, 819, 819], "ζ = 1/2": [200, 212, 215, 236, 248, 264, 289, 302, 322, 347, 366, 374, 387, 402, 427, 429, 444, 503, 523, 532, 572, 646, 815, 824]}, "(0, 0, ζ)": {"ζ = 0": [0, 0, 0, 136, 136, 195, 195, 270, 275, 275, 320, 320, 350, 350, 492, 498, 521, 525, 525, 525, 525, 549, 807, 835], "ζ = 1/8*": [23, 23, 49, 131, 131, 199, 199, 264, 271, 271, 322, 322, 349, 349, 492, 498, 522, 525, 525, 525, 525, 548, 808, 834], "ζ = 1/4*": [45, 45, 97, 120, 120, 209, 209, 246, 261, 261, 328, 328, 348, 348, 493, 497, 525, 525, 525, 525, 527, 546, 811, 831], "ζ = 3/8*": [66, 66, 104, 104, 143, 219, 221, 221, 249, 249, 334, 334, 344, 344, 494, 496, 525, 525, 525, 525, 532, 542, 816, 827], "ζ = 1/2": [86, 86, 86, 86, 184, 184, 235, 235, 235, 235, 340, 340, 340, 340, 495, 495, 525, 525, 525, 525, 537, 537, 821, 821]}}, "density_of_states": {"bin_width_cm-1": 50, "percent_of_modes": [0, 1, 2, 5, 11, 14, 13, 14, 8, 7, 9, 2, 5, 1, 0, 0, 8]}, "mean_frequency_cm-1": 403, "mean_frequency_by_element_cm-1": {"Li": 415, "O": 392}, "debye_temperature_of_the_mean_frequency_K": 774, "widest_gap_cm-1": 102, "branch_groups": [{"branches": 22, "range_cm-1": [0, 705], "kinetic_energy_percent": {"Li": 54, "O": 46}}, {"branches": 2, "range_cm-1": [807, 835], "kinetic_energy_percent": {"O": 99}}], "zero_point_energy_meV_per_atom": 75.0, "vibrational_free_energy_meV_per_atom": {"50 K": 75, "100 K": 75, "200 K": 69, "298 K": 58, "600 K": -13, "1000 K": -161}, "vibrational_entropy_J_per_K_mol_atoms": {"50 K": 0.2, "100 K": 1.9, "200 K": 8.3, "298 K": 14.7, "600 K": 29.3, "1000 K": 41.3}, "isochoric_heat_capacity_J_per_K_mol_atoms": {"50 K": 0.8, "100 K": 5.1, "200 K": 13.6, "298 K": 18.2, "600 K": 22.8, "1000 K": 24.1}, "isochoric_specific_heat_at_298_K_J_per_g_K": 1.59, "mean_on_site_force_constant_N_per_m": {"Li": 78, "O": 188}, "rms_displacement_along_one_axis_at_298_K_Å": {"Li": 0.106, "O": 0.085}, "rms_displacement_along_one_axis_at_0_K_Å": {"Li": 0.082, "O": 0.059}, "rms_displacement_by_axis_at_298_K_Å": {"Li": {"c": 0.109, "perpendicular to c": 0.105}, "O": {"c": 0.084, "perpendicular to c": 0.086}}}, "measured": ["The measured highest Raman-active phonon that isn't an LO mode is 790 cm⁻¹, by Raman scattering (quoted by Tian et al., arXiv:1901.06784, 2019).", "A measured frequency includes anharmonicity, which a harmonic one leaves out, and a mode that the measurement doesn't see can lie higher.", "Measured: heat capacity 70.6 J/(mol K) (298 K).", "Measured: highest zone-centre phonon 790 cm⁻¹ (powder, Raman).", "Measured: highest zone-centre phonon 788 cm⁻¹ (powder, Raman).", "Measured: standard entropy 56.48 J/(mol K), or 14.12 J/(K·mol of atoms) (298 K).", "Measured: standard entropy 13.5 cal/(mol K) (hexagonal)."], "structure": {"cell": {"a": 3.112, "c": 7.595}, "sites": [["Li", "2a", 0, 0, 0], ["Li", "2c", "1/3", "2/3", 0.25], ["O", "4f", "1/3", "2/3", 0.6494]], "relaxed_in": "r²SCAN", "starting_structure": "a calculated one from the Materials Project"}, "ground_state": {"method": "r²SCAN", "program": "dft", "energy_above_hull_meV_per_atom": 0, "magnetic_order": "none"}, "notes_on_the_results": {"notes": ["The optical frequencies at Γ are without the shift of the longitudinal modes, which takes none above the highest.", "The zone's boundary is listed only where a wave doubles the cell. The softest mode there has 73% of its kinetic energy on O and 27% on Li, and moves the atoms mostly perpendicular to c."]}, "run_times": {"this_property": ["r²SCAN single point, 7 runs (8 atoms, 432 k-points): 8 to 19 s each on 4 vCPUs (AMD EPYC), summing to 1.8 min.", "r²SCAN single point, 24 runs: from 7 s (16 atoms, 216 k-points) to 25 s (48 atoms, 72 k-points) on 16 vCPUs (AMD EPYC), summing to 5.6 min.", "r²SCAN DFPT permittivity and Born charges with their ground state (8 atoms, 324 k-points, further k-points of its own for the field's response): 11 s on 4 vCPUs (Intel Xeon 6975P-C).", "phonopy, phonon spectrum and thermal properties from given force constants (8 atoms): 2 s on 4 vCPUs (AMD EPYC).", "phonopy, phonon density of states from given force constants (8 atoms): 2 s on 4 vCPUs (AMD EPYC).", "phonopy, phonon dispersion from given force constants (8 atoms): 1 s on 4 vCPUs (AMD EPYC).", "Together these used 98 vCPU-minutes."]}}